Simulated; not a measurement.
{"formula": "RhSn3", "space_group": "Cmce", "property": "Mössbauer parameters", "of": {"nucleus": "119Sn"}, "method": {"name": "r²SCAN", "program": "dft", "known_error": "In our tests its isomer shifts missed 27 measured ones by 0.12 mm/s on average, and its splittings were typically a quarter off, and too large for tin(II)."}, "notes": ["The parameters are for atoms at rest. Velocities are for the γ ray of 23.87 keV. The splitting has the sign of eQVzz, for the excited level's tabulated quadrupole moment Q of −132 mb (Stone, IAEA, INDC(NDS)-0833, 2021). A site's number counts its element's sites in the structure's order.", "The isomer shift is against CaSnO₃ or SnO₂, from the density at the nucleus by a straight line that is fitted to the measured shifts of 27 sites. How well it ranks similar crystals hasn't been tested.", "Spin–orbit coupling is left out, which can move the gradients at and beside Sn. In our tests it moved some heavy elements' by next to nothing, and Bi's in Bi₂Se₃ by over half.", "The remaining notes are on the crystal's structure and ground state.", "r²SCAN puts grey tin, the reference for Sn, about 0.1 eV per atom too far below white tin, the metal (against the real difference in Mehl et al., arXiv:2010.07168). So a metal's formation energy can be about 0.1 eV too high for each Sn atom, as our fit to measured intermetallics also finds, with a wide scatter. That changes its energy above the hull only where elemental Sn is a competing phase."], "values": {"sites": {"Sn1": {"isomer_shift_mm_per_s": 2.04, "quadrupole_splitting_mm_per_s": -1.02, "Vzz_1e21_V_per_m2": 11.3, "asymmetry": 0.74, "Vzz_axis": "along a"}, "Sn2": {"isomer_shift_mm_per_s": 2.26, "quadrupole_splitting_mm_per_s": -0.87, "Vzz_1e21_V_per_m2": 10.1, "asymmetry": 0.49, "Vzz_axis": "at 82° to its shortest bond (to Rh)"}}, "mean_isomer_shift_mm_per_s": 2.19}, "structure": {"cell": {"a": 17.275, "b": 6.364, "c": 6.37}, "sites": [["Rh", "8d", 0.0836, 0, 0], ["Sn", "8f", 0, 0.1604, 0.3395], ["Sn", "16g", 0.1677, 0.1782, 0.6792]], "relaxed_in": "r²SCAN", "starting_structure": "a calculated one, made by putting other elements into a structure from the Materials Project or the Crystallography Open Database and relaxing it with the learned potential PET-OMat"}, "ground_state": {"method": "r²SCAN", "program": "dft", "energy_above_hull_meV_per_atom": 37, "magnetic_order": "none"}, "notes_on_the_results": {"notes": ["By Löwdin's projections, Sn1's valence shell holds 1.45 s and 2.51 p electrons, of which the p orbital along the axis of Vzz holds 0.76 electrons, and the two across it 0.88 each on average; Sn2's valence shell holds 1.51 s and 2.45 p electrons, of which the p orbital along the axis of Vzz holds 0.76 electrons, and the two across it 0.84 each on average. These counts move charge from anions to cations, so they compare only between sites with like neighbours, and to about 0.03 electron. In our tests an imbalance of under 0.2 electron followed the gradient poorly. In a few test crystals an s electron was worth about +3.6 mm/s of shift, and a p electron −0.4."]}, "run_times": {"this_property": ["r²SCAN single point with electric field gradients, 2 runs (16 atoms): 19 s (270 k-points) and 24 s (560 k-points) on 16 vCPUs (AMD EPYC).", "r²SCAN single point (16 atoms, 270 k-points): 20 s on 16 vCPUs (AMD EPYC).", "Together these used 17 vCPU-minutes."]}}